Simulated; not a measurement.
{"title": "Selective deposition: Mo(C₆H₆)₂ [bis(benzene)molybdenum] on a layer of the inhibitor SiMe₃(NMe₂) [(dimethylamino)trimethylsilane] on bare W(110)", "layer": {"each_molecule_binds_by": "SiMe₃(NMe₂) → SiC₅H₁₄N* + ½ H₂", "molecules_in_the_full_cell": 3, "molecules_per_nm2": 2.0, "note": "The layer is taken as given here, whether or not it would form and last at a process's temperature."}, "notation": "A star marks what is bound to the surface, and an inhibitor's group is written as its formula in square brackets.", "series": [{"series": "Selective deposition: Mo(C₆H₆)₂ [bis(benzene)molybdenum] on a layer of SiMe₃(NMe₂) [(dimethylamino)trimethylsilane] on each surface", "what_changes": "the surface"}, {"series": "Selective deposition: each precursor on a layer of SiMe₃(NMe₂) [(dimethylamino)trimethylsilane] on bare W(110)", "what_changes": "the precursor"}, {"series": "Selective deposition: Mo(C₆H₆)₂ [bis(benzene)molybdenum] on a layer of each inhibitor on bare W(110)", "what_changes": "the inhibitor"}], "method": {"slab": "The slab was cut from the bulk crystal, with 4 atomic layers. The lowest 2 are held at the bulk's places. Its pattern was then repeated in a wider cell. Learned potentials proposed the layer's packing. For this record DFT relaxed all but the 42 held atoms of the slab's 147 (W₈₄Si₃C₁₅H₄₂N₃), in a periodic cell of 12.94 by 12.94 Å at 118° (1.48 nm²) that is 30 Å high. Those atoms and that height are the full layer's.", "dft": "Plane-wave PAW DFT, with a cutoff of 510 eV (around which the plane waves fade out), a 2×2 mesh of k-points shifted from Γ by 0.5 and 0.5 of a step, Gaussian smearing of 0.2 eV and a dipole correction. Each gas is one molecule in a box, at the same cutoff. Structures were converged on r²SCAN+rVV10's own forces, to 0.05 eV/Å, or at worst 0.1, unless a doubt says otherwise, by our optimiser, in which a learned potential only chooses the next point. Each energy is then a single point with a search for lower electronic states, magnetic ones included. The values in optB88-vdW and rev-vdW-DF2 are such single points on r²SCAN+rVV10's structures, and not those methods' own minima or saddles.", "search": "The structures were proposed by the potential PET-MAD (PET-MAD-S 1.6, learned from r²SCAN without spin), with D3(BJ) added. For binding, the whole precursor was dropped on the layer from up to 32 starts, and the lowest were briefly annealed with the layer. A reaction's own start counts as bound too, unless the potential's way in to it has a hump that would hinder it. A lower start behind such a hump is noted, or listed as a reaction if it binds by over 1.8 eV. Each search's energies count from the lowest, in DFT, of a few forms of the layer alone, among them any lower one that it had itself made. These reactions were searched, unless a note says otherwise: the sort that is fastest on the clean face and up to two others, at the roomiest places that the layer leaves, and the likeliest of a few sorts of attack on the inhibitor. For each, the precursor was lowered into the layer from up to 32 starts, held with its bonds half made, and annealed. The lowest structures were climbed to saddles, or scanned along those bonds. Where the top was low, the precursor was also drawn back out by stages, to look for a higher point on its way in. DFT then converged the best path's top and its products, but didn't follow the path between them. A saddle has a negative curvature in DFT along the reacting bonds, and may have soft unstable motions besides. Where none was reached, the top is a structure that springs held, without the springs' energy, which can lie above or below the true saddle. Where the way in has a top too, the values are for the one whose free energy at 500 K is estimated to be higher, and each rate takes whichever is higher by its own method and temperature. A second learned potential also annealed some of the best structures, and its structure is used where DFT found that clearly lower. A lower pose or path, or another reaction altogether, may exist.", "states": "All of these are r²SCAN+rVV10's, unless a key names another method. An atom's number is its place in the cell, and a bonded neighbour is any atom within about 1.3 times the sum of the covalent radii, which at a saddle can be a mere contact. Energies count from the surface before the step, with any arriving gas far away. The dipole is the whole cell's, and is positive where its positive end is on top. The room above a site is the mean distance to the inhibitors' nearest heavy atom from points 1.5, 3 and 4.5 Å above it, each counted up to 6 Å. Positions are those of the precursor and the atoms that hold it, with the vacuum along +z.", "rates": "Rates are by transition-state theory, from each named method's energies on r²SCAN+rVV10's structures, with a value for each temperature. The spread is the range of the methods' logarithms. rev-vdW-DF2 and optB88-vdW are close kin, so their agreement shows little. Gases are ideal, with their translation, rigid rotation, symmetry number and spin. Estimated vibrations come from a rule of ours, which turns a gas's rigid motions into soft vibrations and is fitted to calculated ones, so their prefactors are only typical ones. On 919 calculated states, most of them outside that fit, it misses the free energy's thermal part by 12% on average (about 13-fold in a rate at 280 °C), and by far more with bulky ligands, so it's shifted to match a like calculated state where there is one. For a bulky precursor that is bonded or reacting on an insulator's layer, that shift instead comes from fits of ours to how tightly its structure is held, made on about 4,000 calculated states. With each face left out in turn, they miss those states' thermal part by 5% on average (about threefold in a rate at 250 °C). They're less sure in the most crowded states, and at a top that is no saddle. On a conductor's layer the same fits are used, and are less sure, since they were made on insulators. They're corrected there by half of their mean miss on the clean face, for that precursor or else for others. Every site is taken to cover 0.2 nm², to match the calculated one, to ignore its neighbours and to trap each molecule that strikes it while it's empty. Desorption follows from that by detailed balance. “At once” marks a constant over kT/h, about 10¹³ s⁻¹, where this theory fails and no spread is given. A reaction's rate is how fast an unreacted site is converted for good, if that were its only reaction. A product can fall back until its by-product leaves, or until a further step uses it up, which is assumed to take a second. Only the time that a site spends unreacted is counted, so a rate can exceed that step's. An H atom that splits off an arriving molecule on a metal is assumed not to return. The rate includes the wait for a molecule, so it can't exceed the collisions, and methods that all reach that limit may still differ on the barrier. Tunnelling, other conformers and a weakly bound molecule's free gliding are left out, so the spread isn't the whole error. These are single steps on an ideal face, and not rates of growth. An unbonded top on the way in has a loose molecule's estimate, plus 0.14 eV at 500 K, which is the mean excess of six such tops' own vibrations on oxides."}, "known_errors": ["This method's transition states missed our check against measurements: r²SCAN+rVV10 put 18 of 19, mostly of small molecules on silicon and metals, lower against the gas than experiments do, and was off by 0.38 eV on average (76% of their mean size, or 3.7 decades in a rate at 250 °C), and rev-vdW-DF2 by 0.30 eV (59%). A second check judged r²SCAN+rVV10's mean errors by pass marks that we fixed beforehand. Its measurements are mostly of small molecules, and its desorptions mostly of weakly bound ones, near 200 K. The 55 free-energy barriers to desorption from metals were 22% off, mostly too high, which passes, but is no better than guessing one value for all (rev-vdW-DF2 was 30% off, mostly too low, and misses). Without Au and Ag r²SCAN+rVV10's error is 32%, which would miss. The 31 on bare oxides and graphite were 18% off, which passes (rev-vdW-DF2 was 29% off, and misses). The 20 prefactors of desorption were 1.5 decades off, mostly too high, which only just passes, but is no better than guessing one value for all. The 16 free-energy barriers to a first reaction on metals were 26% off, mostly too low, which misses (rev-vdW-DF2 was 26% off, mostly too low, and misses). The 14 free-energy barriers to a layer's decomposition on metals were 51% off, mostly too high, which misses, and is no better than guessing one value for all (rev-vdW-DF2 was 50% off, and misses). The worst was four times too high, in a perfect layer that left its fragments no free site, and 3 more layers gave no value. The 10 chances that a precursor reacts at a collision were 4.2 decades off, too high in 8, which misses, and is no better than guessing one value for all (rev-vdW-DF2 was 4.0 decades off, too high in 8, and misses). About half of those references are our estimates from the dose that saturates a face, whereas the calculation is for its best site. The 12 chances that H₂ or CH₄ reacts at a collision with a metal were 1.6 decades off, too high in 12, which passes (rev-vdW-DF2 was 1.0 decades off, too high in 10, and passes). The 43 full layers' densities were 27% off, which misses. On metals the outcome was right for 42 of 43 molecules that react on heating, and 18 of 27 that leave whole, which misses. Another 5 of its slowest cases hadn't ended. No rate was checked for a precursor of Mo, Ru or Hf, on a native oxide, or for any precursor on a layer.", "The layer is one packing in a small periodic cell, on an ideal slab, and a missing molecule repeats in every cell. A real layer has a range of gaps, and boundaries and dirt, and can spread aside to make room. A co-reactant can also change it, as by hydrolysing a silane's remaining ligands. So these numbers don't say whether a real film grows. No barrier in a layer has been checked against a measurement.", "Forty cases on layers were searched again, from another seed and with twice the effort. In r²SCAN+rVV10, 76 bound states moved by 0.06 eV on average (5% of the binding), and three were lower by 0.2 to 0.9 eV. 126 reactions' tops moved by 0.15 eV (13% of their mean distance from the gas's level): 12 were lower by 0.2 to 1.3 eV, and 14 higher by 0.2 to 1.0. So the fastest rate at 250 °C moved over a hundredfold on 17 of 75 faces. Both searches share their potentials and their rules for sites, and can miss the same path.", "Outside the rates, energies are electronic ones, extrapolated to no smearing, with no zero-point, thermal or entropy terms and no spin–orbit coupling. They hold for this slab and coverage, and the slab's size wasn't varied for this case.", "These are calculated steps on ideal slabs, and no forecast of whether or where a film grows, even where the methods agree. A rule that we built on such steps called 22 of 50 published cases of selective deposition rightly (44%), where always saying “no selectivity” gets 25."], "on_the_full_layer": {"doubts": ["Some of these results are doubtful; see the notes after them."], "the_layer_alone": {"room_above_the_roomiest_site_Å": 2.4, "work_function_eV": 2.84, "dipole_e_Å": 1.8}, "binding": {"doubts": ["Some of these results are doubtful; see the notes after them."], "value": {"quantity": "adsorption energy of the whole precursor, which is negative where it binds", "eV": {"r²SCAN+rVV10": -0.53, "optB88-vdW": -0.67, "rev-vdW-DF2": -0.45}, "agreement": "The slab's 3 methods with dispersion agree on the sign, and span 0.22 eV, or 42% of r²SCAN+rVV10's value."}, "held_by": "no bond or hydrogen bond, going by distances", "shortest_distances_Å": {"its H to an inhibitor's H": 2.25}, "height_of_its_Mo_above_the_undisturbed_layer's_highest_heavy_atom_Å": 2.7, "bader_charge_of_the_bound_molecule_e": 0.01, "notes_on_the_results": {"doubts": ["The whole precursor also has a lower state between the inhibitors. In r²SCAN+rVV10 it lies at -0.69 eV from the gas, and a held structure on that way in at +0.41. The rates don't wait in it, and so may be too high where it's cool."]}}, "reactions": [{"sort": "scission of one of its C–H bonds", "equation": "Mo(C₆H₆)₂ → C₁₂H₁₁Mo* + H*, by C–H scission"}, {"sort": "scission of its Mo–C₆H₆ bond", "equation": "Mo(C₆H₆)₂ → Mo(C₆H₆)* + C₆H₆*", "outcome": "Its products didn't keep their bonds as DFT relaxed them."}], "not_searched": ["No attack on the inhibitor was searched, since none of the usual sorts suits it and this precursor."], "rates": {"celsius": [150, 250, 350], "gas_pressure_Pa": 10, "log10_collisions_with_a_site_per_second": [4.2, 4.2, 4.1], "the_whole_molecule": {"vibrations": "estimated", "entropy_of_adsorption_J_per_mol_K_at_250_C_and_1_bar": -163, "desorption": {"log10_prefactor_per_second_at_250_C": 16.4, "arrhenius_activation_energy_eV_at_250_C": {"r²SCAN+rVV10": 0.42, "optB88-vdW": 0.56}, "log10_rate_constant_per_second": {"r²SCAN+rVV10": [11.4, 12.4, 13.0], "rev-vdW-DF2": [12.4, "at once", "at once"], "optB88-vdW": [9.8, 11.1, 11.9], "spread": [2.6, null, null]}}, "log10_share_of_sites_taken_if_it_did_not_react": {"r²SCAN+rVV10": [-7.2, -8.2, -8.9], "rev-vdW-DF2": [-8.2, -9.0, -9.6], "optB88-vdW": [-5.6, -6.9, -7.8], "spread": [2.6, 2.1, 1.8]}}, "reactions": [{"equation": "Mo(C₆H₆)₂ → C₁₂H₁₁Mo* + H*, by C–H scission"}]}, "notes_on_the_results": {"doubts": ["The relaxation of the free precursor ran out of steps, with a largest force of 0.07 eV/Å."]}}, "on_the_layer_with_one_molecule_missing": {"doubts": ["Some of these results are doubtful; see the notes after them."], "the_layer_alone": {"room_above_the_roomiest_site_Å": 4.3, "work_function_eV": 3.26, "dipole_e_Å": 1.46}, "binding": {"value": {"quantity": "adsorption energy of the whole precursor, which is negative where it binds", "eV": {"r²SCAN+rVV10": -3.51, "optB88-vdW": -2.75, "rev-vdW-DF2": -2.99}, "agreement": "The slab's 3 methods with dispersion agree on the sign, and span 0.76 eV, or 22% of r²SCAN+rVV10's value."}, "held_by": "bonding of its C to the face's W, bonding of its Mo to the face's W and bonding of its H to the face's W", "shortest_distances_Å": {"its Mo to the face's W": 2.82, "its C to the face's W": 2.13}, "height_of_its_Mo_above_the_undisturbed_layer's_highest_heavy_atom_Å": -2.4, "bader_charge_of_the_bound_molecule_e": -1.84}, "reactions": [{"sort": "scission of one of its C–H bonds", "equation": "Mo(C₆H₆)₂ → C₁₂H₁₁Mo* + H*, by C–H scission"}], "not_searched": ["No further reaction was searched, since in the learned potential the precursor reacts freely with the face itself."], "note_on_the_rates": "The bound precursor hardly leaves at these temperatures, so its metal is taken up however slowly it then reacts.", "rates": {"celsius": [150, 250, 350], "gas_pressure_Pa": 10, "log10_collisions_with_a_site_per_second": [4.2, 4.2, 4.1], "the_whole_molecule": {"vibrations": "estimated", "entropy_of_adsorption_J_per_mol_K_at_250_C_and_1_bar": -217, "desorption": {"log10_prefactor_per_second_at_250_C": 19.3, "arrhenius_activation_energy_eV_at_250_C": {"r²SCAN+rVV10": 3.57, "rev-vdW-DF2": 3.05, "optB88-vdW": 2.81}, "log10_rate_constant_per_second": {"r²SCAN+rVV10": [-23.3, -15.1, -9.6], "rev-vdW-DF2": [-17.1, -10.1, -5.4], "optB88-vdW": [-14.2, -7.8, -3.5], "spread": [9.1, 7.3, 6.1]}}, "log10_share_of_sites_taken_if_it_did_not_react": {"r²SCAN+rVV10": [0.0, 0.0, 0.0], "rev-vdW-DF2": [0.0, 0.0, 0.0], "optB88-vdW": [0.0, 0.0, 0.0], "spread": [0.0, 0.0, 0.0]}}, "reactions": [{"equation": "Mo(C₆H₆)₂ → C₁₂H₁₁Mo* + H*, by C–H scission"}]}, "notes_on_the_results": {"doubts": ["The relaxation of the free precursor ran out of steps, with a largest force of 0.07 eV/Å."]}}, "run_times": ["annealing of the layer with the learned potential PET-MAD and D3(BJ), 2 runs (126 to 147 atoms): 424 to 437 s each on 16 vCPUs (AMD EPYC).", "search for the precursor's poses on the layer with the learned potential PET-MAD and D3(BJ), 2 runs (151 to 172 atoms): 637 to 655 s each on 16 vCPUs (AMD EPYC).", "search for the precursor's reaction in the layer with the learned potential PET-MAD and D3(BJ), 3 runs (151 to 172 atoms): 1,721 to 4,176 s each on 16 vCPUs (AMD EPYC).", "r²SCAN+rVV10 relaxation of a molecule in the DFT code, with the learned potential PET-MAD choosing the steps, 2 runs (25 atoms): 239 to 313 s each on 8 vCPUs (AMD EPYC).", "r²SCAN+rVV10 single point of a molecule in the DFT code, with a search for lower electronic states (25 atoms): 44 s on 8 vCPUs (AMD EPYC).", "r²SCAN+rVV10 relaxation, with the learned potential PET-MAD choosing the steps, 14 runs (126 to 172 atoms): 56 to 1,186 s each on 16 vCPUs (AMD EPYC, Intel Xeon).", "anneals by molecular dynamics, and relaxations with a learned potential, and not DFT, 6 runs (151 to 172 atoms): 85 to 251 s each on one shared H100.", "r²SCAN+rVV10 single point, with a search for lower electronic states, 12 runs (126 to 172 atoms): 612 to 2,911 s each on 16 vCPUs (AMD EPYC, Intel Xeon).", "r²SCAN+rVV10 held relaxation, with the learned potential PET-MAD choosing the steps (172 atoms): 615 s on 16 vCPUs (AMD EPYC).", "r²SCAN+rVV10 search for a saddle in the DFT code, with the learned potential PET-MAD choosing the steps, 6 runs (151 to 172 atoms): 304 to 2,903 s each on 16 vCPUs (AMD EPYC, Intel Xeon).", "rev-vdW-DF2 single point, with a search for lower electronic states, 10 runs (126 to 172 atoms): 415 to 1,288 s each on 16 vCPUs (AMD EPYC, Intel Xeon).", "optB88-vdW single point, with a search for lower electronic states, 10 runs (126 to 172 atoms): 428 to 1,158 s each on 16 vCPUs (AMD EPYC, Intel Xeon).", "rev-vdW-DF2 single point of a molecule in the DFT code, with a search for lower electronic states (25 atoms): 20 s on 8 vCPUs (AMD EPYC).", "optB88-vdW single point of a molecule in the DFT code, with a search for lower electronic states (25 atoms): 20 s on 8 vCPUs (AMD EPYC)."]}